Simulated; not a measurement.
{"formula": "Sc5Ir4In", "space_group": "P4/mmm", "property": "relaxed structure and formation energy", "method": {"name": "r²SCAN", "program": "our DFT code", "known_error": "On alloys and other crystals with few anions or none in our tests, it missed measured formation enthalpies by 0.05 eV per atom and volumes by 1.5% on average. Its competing phases and elements may have used any of our builds. Put on one zero, their energies agreed within 0.13 meV per atom in nine of ten, but about one magnetic run in fifty ended in another state."}, "notes": ["The values with spin–orbit coupling rest on a further run, with no atom moved. All the others leave it out. In our tests on six compounds, our DFT code and VASP differed by 0.01 eV per atom on average in the coupling's effect on the formation energy.", "The hull is built from a list of measured and predicted phases of these elements, in the same method. Most of those were relaxed by a learned potential and then loosely by DFT, which in a few left the potential's cell as it was.", "In our tests the cohesive energies of 22 transition metals missed by 0.4 eV per atom on average, and a compound carries its elements' errors in proportion.", "The states at the Fermi level are averaged over about 0.1 eV.", "A label such as Sc1 counts that element's sites, in the structure's order.", "The formation energy is relative to hcp Sc (ferromagnetic in r²SCAN, unlike the real metal; the moments lower that metal by about 40 meV per Sc atom), fcc Ir and tetragonal In.", "Our list of phases has no other structure of this formula, so none was compared."], "structure": {"cell": {"a": 3.151, "c": 18.019}, "sites": [["Sc", "1a", 0, 0, 0], ["Sc", "2g", 0, 0, 0.1836], ["Sc", "2g", 0, 0, 0.3685], ["Ir", "2h", 0.5, 0.5, 0.0921], ["Ir", "2h", 0.5, 0.5, 0.2782], ["In", "1d", 0.5, 0.5, 0.5]], "relaxed_in": "r²SCAN", "before_relaxation": {"source": "a calculated one from the Alexandria database", "space_group": "P4/mmm", "cell": {"a": 3.277, "c": 16.701}, "sites": [["Sc", "1a", 0, 0, 0], ["Sc", "2g", 0, 0, 0.19], ["Sc", "2g", 0, 0, 0.3786], ["Ir", "2h", 0.5, 0.5, 0.0952], ["Ir", "2h", 0.5, 0.5, 0.2878], ["In", "1d", 0.5, 0.5, 0.5]]}}, "values": {"formation_energy_eV_per_atom": -1.015, "energy_above_hull_meV_per_atom": 0, "cohesive_energy_eV_per_atom": 6.12, "band_gap_eV": 0.0, "states_at_fermi_level_per_eV_per_atom": 0.23, "unenhanced_sommerfeld_coefficient_mJ_per_K2_per_mol_of_atoms": 0.55, "density_g_per_cm3": 10.29, "volume_Å3_per_atom": 17.89, "magnetic_order": "none", "formation_energy_with_spin_orbit_eV_per_atom": -0.999, "band_gap_with_spin_orbit_eV": 0.0, "states_at_fermi_level_with_spin_orbit_per_eV_per_atom": 0.23, "dimensions_of_bonding": 3, "is_polar": false, "nearest_neighbours_Å": {"Sc–Ir": 2.76, "In–In": 3.15}, "neighbours": {"Sc1": "8 Ir at 2.78 Å and 6 Sc (4 at 3.15 and 2 at 3.31 Å)", "Sc2": "8 Ir (4 at 2.77 and 4 at 2.81 Å) and 6 Sc (4 at 3.15, 1 at 3.31 and 1 at 3.33 Å)", "Sc3": "4 Ir at 2.76 Å, 5 Sc (4 at 3.15 and 1 at 3.33 Å) and 4 In at 3.25 Å", "Ir1": "8 Sc (4 at 2.77 and 4 at 2.78 Å) and 4 Ir at 3.15 Å", "Ir2": "8 Sc (4 at 2.76 and 4 at 2.81 Å) and 4 Ir at 3.15 Å", "In": "4 In at 3.15 Å and 8 Sc at 3.25 Å [cuboctahedron]"}, "shortest_distances_of_other_pairs_Å": {"Ir–In": 4.0}, "lowest_mixture_of_other_formulas": [{"formula": "Sc3Ir2In", "space_group": "P4/mmm", "share_of_atoms": 0.6, "formation_energy_eV_per_atom": -0.94, "structure_is_from": "Alexandria"}, {"formula": "ScIr", "space_group": "Pm-3m", "share_of_atoms": 0.4, "formation_energy_eV_per_atom": -1.122, "structure_is_from": "the Materials Project"}], "energy_above_that_mixture_meV_per_atom": -2}, "notes_on_the_results": {"notes": ["DFT reaches this structure both by itself and after a learned potential has taken the relaxation's first steps. No distortion of lower symmetry was looked for, except any that an order of spins or orbitals brings, so the crystal may be unstable against one.", "The relaxed crystal is itself among the listed phases, one from Alexandria.", "No lower state came from starting with parallel or opposed spins.", "It has no gap, as the valence and conduction bands overlap, by at least 0.60 eV.", "With spin–orbit coupling it has no gap, as the valence and conduction bands overlap by at least 0.56 eV. Without it there is none, as they overlap by at least 0.60 eV. The two overlaps come from different k-points, so a change in them needn't all be the coupling's."]}, "run_times": {"relaxation_and_ground_state": ["The learned potential PET-MAD, first guess at the structure, which DFT may not use (10 atoms): 14 s on 4 vCPUs (AMD EPYC).", "Our DFT code, r²SCAN single point, 10 runs (10 atoms): from 9 s (200 k-points, light settings) to 34 s (196 k-points, spin-polarised, light settings) on 4 vCPUs (AMD EPYC), summing to 3.0 min.", "Our DFT code, r²SCAN single point, 5 runs (20 atoms, spin-polarised, light settings): from 13 s (128 k-points) to 17 s (100 k-points) on 16 vCPUs (AMD EPYC), summing to 73 s.", "Our DFT code, r²SCAN relaxation, 5 runs (10 atoms): from 11 s (98 k-points, spin-polarised, 4 steps) to 28 s (256 k-points, spin-polarised, 9 steps) on 16 vCPUs (AMD EPYC), summing to 90 s.", "Our DFT code, r²SCAN relaxation (10 atoms, 196 k-points, 5 steps): 21 s on 4 vCPUs (AMD EPYC).", "Our DFT code, r²SCAN single point with band energies, 2 runs (10 atoms, 324 k-points): 9 s (bands at 151 k-points) and 14 s (bands at 389 k-points) on 16 vCPUs (AMD EPYC).", "Our DFT code, r²SCAN single point with band energies, 2 runs (10 atoms, 324 k-points): 20 s (bands at 27 k-points) and 23 s (bands at 37 k-points) on 4 vCPUs (AMD EPYC).", "Our DFT code, r²SCAN single point with density of states (10 atoms, 98 k-points, 784-point k-mesh for the density of states): 22 s on 4 vCPUs (AMD EPYC).", "Our DFT code, r²SCAN+SOC single point with density of states (10 atoms, 98 k-points, 784-point k-mesh for the density of states): 19 s on 16 vCPUs (AMD EPYC).", "Our DFT code, r²SCAN+SOC single point with band energies (10 atoms, 98 k-points, bands at 13 k-points): 12 s on 16 vCPUs (AMD EPYC).", "Together these used 77 vCPU-minutes."]}}